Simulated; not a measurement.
{"film": "amorphous In–Sc oxide (In:Sc = 5:1)", "defect": "one added H", "series": "Added H atoms in amorphous In–Sc oxide (In:Sc = 5:1), from site to site", "method": "Plane-wave PAW DFT in our DFT code, at the one k-point (¼, ¼, ¼) and at the film's own fixed lattice. r²SCAN found the structures, with the middle of a smooth cutoff at 330 eV in the searches and then at 540 eV. HSE06, DD-PBE0 and HISS are single points at those structures, at 510 eV. DD-PBE0 has 1/ε∞ = 0.246 of exact exchange, by the film's calculated ε∞, and HISS is a double range-separated hybrid. An even number of electrons was relaxed without spin, and then tested for a lower magnetic state in r²SCAN, but in the hybrids only at saddles with a narrow gap. \"HSE06, relaxed\" is no single point, but has each structure converged again in HSE06. At each charge DFT relaxed starting structures about the site, and for a full shell that stayed there a learned potential proposed more. The lowest form at the site was taken, which needn't be the lowest in the cell. Where hops were searched, it then settled, step by step, into any lower minimum that it reaches with its electrons kept, either over less than 0.2 eV or, if that minimum is no hop away, by a way no higher than its lowest hop. Values are for the settled form unless they say otherwise. H was searched throughout one sphere, of radius 3.5 Å about an O, so its forms lie at different places. At +1 it's a hydroxyl. At −1 it was searched as H⁻ on metal, and separately as a hydroxyl beside two electrons that metals trap within 4.2 Å of the H, and a level takes the lower of those in each method unless it says otherwise. That second search mostly began by drawing two metals together as the O between them made way, or by making room for a lone pair on any Sn, Sb or Ge. It had no learned potential, hops or settling, so how fast its form arises is unknown, and charge 0 wasn't started from it. A formation energy has the Fermi level at the conduction edge, counts O from ½O₂ and H from ½H₂ at rest, and has Kumagai and Oba's correction for a charge's images. A level (q/q′) is the Fermi level at which those charges tie. Levels are counted from the same method's conduction edge in the perfect cell, with its atoms at rest, so a negative one is in the gap and a positive one in the band. That edge is at Γ, from a 2×2×2 mesh. Electrons that spread over more than a quarter of the atoms are the band's, and give no value. Atoms' shares and charges, lengths and harmonic wavenumbers are r²SCAN's. A free energy adds the ideal gas and three modes for each atom that comes or goes, and no other change in the film's vibrations or edges. To see whether the glass itself had relaxed, each full shell's form was undone, with any missing O put back in the best of up to 25 holes. A form one hop away wasn't, and may include such a gain. It's the end of one of the lowest few hops, and others may end lower. A metal counts as bonded to O and to H within 2.65 and 2.45 Å for In and 2.7 and 2.5 Å for Sc. A bond to O is broken or made if it passes that by 0.15 Å on both sides. Coordinates are in Å from the O, the vacant site, the H or the middle of two H.", "film's_making": "The film is modelled by 6 cubic and periodic cells of 150 atoms, with no surface and no hydrogen of their own. They're fully oxidised (In at +3, Sc at +3), so no cation dopes them, and they have no carriers. A learned potential cooled each from a melt, at 30 K/ps from 1,900 to 700 K, at no pressure. Its cations began mixed at random, and cells so small can't show whether they would separate. 2 more of this film's cells were dropped for beginning to crystallise. r²SCAN relaxed the cells to zero pressure, though a cube keeps a shear stress, mostly of 1 to 2 GPa, and aged them: it put a vacancy (neutral, and +2) or a proton at each O, or a hydride beside each metal atom, relaxed, undid that and relaxed again, and kept forms that were over 0.04 eV lower with no O–O or metal–metal bond. A wider search can still find lower ones. A sputtered or ALD film isn't made so, and its structure may differ.", "known_errors": "A random sample of defects was repeated, across some tens of amorphous oxides of In or Sn with various other cations. At the same structures, 34 r²SCAN levels differed in VASP by 0.03 eV, and 70 formation energies by 0.05 (root mean squares; 2 and 4% of the gap). From each method's conduction edge, 136 levels lay on average 0.53 eV higher in r²SCAN than in the RPA with G₀W₀'s edge, and 0.38 higher in HSE06 (20 and 14% of G₀W₀'s gap). DD-PBE0's and HISS's differed from the RPA's by 2 and 4% of it (root mean squares), though their gaps are 19 and 23% wider. None of those was a one-electron level, or that of a hydroxyl's own search. At 16 sites in ten oxides with other cations than In, Ga and Zn, about 50% more starts were added to r²SCAN's search for a hydroxyl at −1. Fourteen kept their energy within 0.05 eV. One came out 0.09 eV higher, and one 0.74 lower, which lowers its level by about a third of r²SCAN's gap. The following tests are of the same methods in amorphous In–Ga–Zn oxides. At 34 sites r²SCAN's search was repeated with twice the effort and another seed. Of their 60 forms, 49 kept their energy within 0.05 eV. Seven came out lower, by up to 0.4 eV (about 30% of r²SCAN's gap), and four higher, by up to 0.75. Forms in five compositions were relaxed again in cells eight times as large, in r²SCAN at the lower cutoff and with no new search. Some bare vacancies then gave their electrons to the band, and fell by 0.4 to 1.5 eV (30% of r²SCAN's gap or more), so the small cell can hold forms that a film wouldn't. They were all three neutral ones whose filled level lay within 0.3 eV of the conduction edge, three of 13 from there to 0.7, and seven of nine at +1 within 0.6, but none of 13 deeper forms. With electrons kept at the defect, 39 levels moved by 0.05 eV (root mean square; 4% of that gap), and 81 formation energies by 0.06, but 20 others, in which more than five atoms move over 0.5 Å, by 0.18 (15%). Those tests were made before the hydroxyl was searched at −1. With about twice the starts its energy stayed within 0.05 eV at 17 of 24 sites, fell at six, by up to 0.3 eV (about 25% of r²SCAN's gap), and rose at one, by 0.4. A site then also starts from the whole cell's other minima, which lowered about one in eight, by a median of 0.3 eV and up to 1.2. Others may be missed by as much. In cells eight times as large, 20 forms with two electrons trapped beside one H were relaxed again too. Five of the nine whose filled level lay over r²SCAN's conduction edge or within 0.3 eV of it gave them to the band, but none of 11 deeper ones. With their electrons kept, their levels moved by 0.05 eV (root mean square; 3% of r²SCAN's gap). With the hydroxyl, 13 r²SCAN levels differed in VASP by 0.02 eV (2% of the gap), and 11 lay on average 0.57 eV over the RPA's, HSE06's 0.36 over, DD-PBE0's 0.04 under and HISS's 0.06 over (19, 12, 1 and 2% of G₀W₀'s gap). The correction for images puts its whole charge at the H, which by a model of two point charges lowers its level by about 0.02 eV.", "lab_check": "Nothing that this method gives for defects in this film has been checked against measurements. Against six measured amorphous oxides with Sn or Mg, HSE06's gaps were on average 31% too narrow, and HISS's and DD-PBE0's 12 and 15% off (root mean squares). What follows is of the same method in oxides of In, Ga and Zn alone. We found no measured thermodynamic level or formation energy of this defect in an amorphous film, so those and their trends with composition are unchecked. r²SCAN and HSE06 make H a shallow donor in crystalline ZnO, In₂O₃ and β-Ga₂O₃, as H or muonium is observed to be, while DD-PBE0 and HISS put its (+1/−1) level 0.3 eV under β-Ga₂O₃'s conduction edge. In dense amorphous InGaZnO₄ each method makes the lowest H⁺ stabler than the lowest H⁻ up to the conduction edge, in all eight cells, and in HSE06 no neutral atom was stable at any of 58 sites, as measured carriers and muons imply. A hydroxyl beside two trapped electrons, which was searched after that check, is stabler than the cell's lowest H⁺ at the edge in one of them in DD-PBE0 and HISS, and in none in r²SCAN or HSE06. With no bar set, H⁻'s filled level there (at the 50 or so sites where it stood out from the valence band) was on average 27% shallower in HSE06 than a measured state that grows with H but may be OH's, and 3 to 6% deeper in HISS and DD-PBE0. Five of hydrogen's harmonic wavenumbers in crystalline ZnO and In₂O₃ were 5.3% from measured ones in r²SCAN (root mean square, with the stretches' anharmonicity taken out), which just misses our bar of 5%. HSE06's gap of amorphous InGaZnO₄ is 21% under measured ones, and DD-PBE0's and HISS's are 8 to 9% over.", "cell": {"atoms": "In50 Sc10 O90", "side_Å": 12.53, "film's_density_g/cm³": 6.45}, "site": "cell 6, site 109, an O that was chosen at random, apart from its cell's others", "cell's_gap_eV": {"r²SCAN": 1.61, "HSE06": 2.54, "DD-PBE0": 3.21, "HISS": 3.45, "HSE06, relaxed": 2.6}, "calculated_static_permittivity_in_the_correction": 18.0, "charges": [{"charge": "+1", "starting_structures": "54, of which 12 went to another place or bonding", "hydrogen_is": "a hydroxyl", "hydrogen": [{"nearest_O_Å": 0.984, "next_O_Å": 1.73, "between_those_O_Å": 2.7, "nearest_O's_metals": "In at 2.21 Å (6 O), Sc at 2.25 Å (6 O), In at 2.34 Å (6 O)", "Bader_charge_e": 0.59}], "from_the_chosen_site_Å": 3.64, "film's_change": {"furthest_move": "O by 0.78 Å", "move_over_0.5_Å": "1 O and 1 In", "bonds_broken": "2 In–O", "bonds_made": "2 In–O"}, "atoms_within_3.5_Å_xyz": "H 0.00 0.00 0.00; O 0.79 -0.06 0.59; O -1.21 -0.23 -1.22; In -0.71 1.67 -1.80; In -2.54 -0.08 0.45; O -1.70 1.93 0.46; O 1.42 -0.76 -2.14; In 0.24 -2.01 1.77; Sc 2.62 -0.21 -0.72; Sc -0.19 -1.97 -1.99; O 0.11 -2.90 -0.16; In 1.35 1.23 2.29; O -1.88 -1.44 1.83; O 3.05 1.29 0.99", "H's_wavenumbers_cm⁻¹": [3290, 1038, 870], "formation_energy_eV": {"r²SCAN": -1.13, "HSE06": -1.03, "DD-PBE0": -0.74, "HISS": -0.75, "HSE06, relaxed": -1.01}, "of_which_the_images'_correction_in_r²SCAN_eV": 0.07, "to_add_for_a_free_energy_eV": {"for its H, against 0.05 bar of H₂": {"100 °C": 0.44}}}, {"charge": "0", "searched_without": "any start from the hydroxyl beside trapped electrons, which with one electron may be a form too, and the lowest", "starting_structures": "2, of which 1 trapped their charge elsewhere in the film and 1 gave electrons to the conduction band", "no_form": "r²SCAN found none here, and the hybrids weren't tried."}, {"charge": "−1", "searched_as": "H⁻ on metal", "starting_structures": "45, of which 5 went to another place or bonding and 5 gave electrons to the conduction band", "hydrogen_is": "H on metal", "hydrogen": [{"nearest_O_Å": 2.521, "its_metals": "In at 1.99 Å (5 O), In at 2.05 Å (5 O), In at 2.17 Å (5 O)", "Bader_charge_e": -0.5}], "from_the_chosen_site_Å": 2.66, "film's_change": {"furthest_move": "O by 1.28 Å", "move_over_0.5_Å": "2 O", "bonds_broken": "4 In–O", "bonds_made": "4 In–O"}, "atoms_within_3.5_Å_xyz": "H 0.00 0.00 0.00; In 1.62 0.14 -1.14; In -0.39 -1.68 1.11; In -1.23 1.61 -0.78; O 1.07 -0.32 2.26; O 0.45 1.64 -2.09; O -0.04 2.61 0.78; O -2.43 -0.96 0.85; O 0.73 -1.13 -2.49; O -1.84 0.19 -2.20; O -0.64 -2.76 -0.70; O 2.66 -1.42 -0.13; O 2.81 1.46 0.07; In 0.16 1.60 2.82; In -2.53 -1.65 -1.26; O -2.89 1.84 0.45; In 3.11 -0.05 1.59", "H's_wavenumbers_cm⁻¹": [1184, 939, 777], "highest_filled_Kohn–Sham_level_with_over_8%_on_H,_where_near_or_over_the_valence_edge_eV": {"r²SCAN": -1.47, "HSE06": -2.27, "DD-PBE0": -2.93, "HISS": -3.05, "HSE06, relaxed": -2.32}, "formation_energy_eV": {"r²SCAN": 0.67, "HSE06": 0.51, "DD-PBE0": 0.21, "HISS": 0.05, "HSE06, relaxed": 0.48}, "of_which_the_images'_correction_in_r²SCAN_eV": 0.09, "to_add_for_a_free_energy_eV": {"for its H, against 0.05 bar of H₂": {"100 °C": 0.3}}}, {"charge": "−1", "searched_as": "a hydroxyl beside two trapped electrons", "starting_structures": "83, of which 39 gave electrons to the conduction band, 7 went to another place or bonding and 7 trapped their charge elsewhere in the film", "hydrogen_is": "a hydroxyl", "hydrogen": [{"nearest_O_Å": 0.994, "next_O_Å": 1.61, "between_those_O_Å": 2.59, "nearest_O's_metals": "In at 2.14 Å (5 O), Sc at 2.30 Å (6 O), In at 2.36 Å (4 O)", "Bader_charge_e": 0.6}], "trapped_electrons": {"of_the_highest_filled_level": "In with 5 O has 20% (and gains 0.56 e), In with 4 O has 19% (and gains 0.54 e)", "closest_of_those_metals": "In–In at 2.79 Å, against 3.60 in the perfect film"}, "from_the_chosen_site_Å": 3.13, "film's_change": {"furthest_move": "O by 1.30 Å", "move_over_0.5_Å": "7 O, 1 Sc and 5 In", "bonds_broken": "6 In–O and 2 Sc–O", "bonds_made": "5 In–O and 2 Sc–O"}, "atoms_within_3.5_Å_xyz": "H 0.00 0.00 0.00; O -0.60 -0.20 -0.77; O 0.93 0.05 1.31; In 2.54 0.39 -0.02; In 0.39 -2.31 -1.15; In -0.74 0.08 2.53; Sc -2.68 0.19 0.13; O 2.06 -0.95 -1.51; O -2.02 -1.16 1.47; In -0.60 1.03 -2.51; O -1.95 1.95 -0.95; O -1.98 1.57 1.85; O 0.60 -2.96 1.11; In 1.85 -1.56 2.37; In -1.25 3.11 0.71", "H's_wavenumbers_cm⁻¹": [3078, 1087, 902], "trapped_electrons'_Kohn–Sham_level_eV": {"r²SCAN": -0.42, "HSE06": -0.94, "DD-PBE0": -1.57, "HISS": -1.43, "HSE06, relaxed": -1.06}, "formation_energy_eV": {"r²SCAN": 0.98, "HSE06": 0.84, "DD-PBE0": 0.54, "HISS": 0.73, "HSE06, relaxed": 0.78}, "of_which_the_images'_correction_in_r²SCAN_eV": 0.08, "relaxed_at_+1,_in_r²SCAN_at_the_lower_cutoff": {"over_the_form_given_at_+1_eV": 1.42, "film's_furthest_atom_from_its_first_place_Å": 1.51}}], "level_(+1/−1)_from_the_conduction_edge_eV": {"r²SCAN": 0.9, "HSE06": 0.77, "DD-PBE0": 0.47, "HISS": 0.4, "HSE06, relaxed": 0.74}, "that_level_with_each_form_at_−1_eV": {"searched as H⁻ on metal": {"r²SCAN": 0.9, "HSE06": 0.77, "DD-PBE0": 0.47, "HISS": 0.4, "HSE06, relaxed": 0.74}, "searched as a hydroxyl beside two trapped electrons": {"r²SCAN": 1.06, "HSE06": 0.94, "DD-PBE0": 0.64, "HISS": 0.74, "HSE06, relaxed": 0.89}}, "stable_charge_at_the_conduction_edge,_before_any_hop": {"r²SCAN": "+1", "HSE06": "+1", "DD-PBE0": "+1", "HISS": "+1", "HSE06, relaxed": "+1"}, "those_methods_agree_on_it": true, "notes": ["At charge +1, it settled outside the places or the bonding that were searched, and the values are for where it went.", "In the second form at −1, the film doesn't go back once the defect is undone, but in r²SCAN stays 0.32 eV over where it began."], "note_on_the_runs": "A run of rough relaxations has up to four, with the time of all and the steps of the longest.", "run_times": ["rough r²SCAN relaxations of a search, in our DFT code, 56 runs (150 to 151 atoms): 53 to 2,244 s each on 4 vCPUs (AMD EPYC, Intel Xeon).", "relaxations with a learned potential, and not DFT, 2 runs (151 atoms): 4 to 10 s each on one shared H100.", "r²SCAN relaxation and single point, in our DFT code, 7 runs (150 to 151 atoms): 169 to 377 s each on 8 vCPUs (AMD EPYC, Intel Xeon).", "single points in HSE06, DD-PBE0, HISS, with the search for lower states, in our DFT code, 4 runs (150 to 151 atoms): 727 to 1,572 s each on 16 vCPUs (AMD EPYC, Intel Xeon).", "HSE06 relaxation and single point, in our DFT code, 4 runs (150 to 151 atoms): 433 to 816 s each on 16 vCPUs (AMD EPYC, Intel Xeon).", "r²SCAN force constants by finite differences, in our DFT code, 3 runs (151 atoms): 157 to 973 s each on 8 vCPUs (AMD EPYC, Intel Xeon).", "the molecule H₂ in each method, in our DFT code (2 atoms): 141 s on 8 vCPUs (AMD EPYC).", "single points in r²SCAN, HSE06, DD-PBE0, HISS, with the search for lower states, in our DFT code (150 atoms): 3,633 s on 32 vCPUs (Intel Xeon).", "single points in HSE06, with the search for lower states, in our DFT code (150 atoms): 34 s on one H100."]}